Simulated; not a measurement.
{"formula": "SrNi4Sb12", "space_group": "Im-3", "property": "orbital make-up of the electronic states", "method": {"name": "r²SCAN, with Löwdin's projections of the states", "program": "our DFT code", "known_error": "In our tests on 61 crystals, our DFT code and VASP agreed within 0.05 eV on a centre and 1 point on a share nine times in ten, but another choice of orbitals often changes a share by 10 to 60% of itself, and typically moves a centre by 0.1 eV, or by 0.3 for an early metal's d and 0.7 for a metal's p."}, "notes": ["Our DFT code projects the states on free atoms' orbitals, made orthogonal by Löwdin's method, and our own script averages over energy, so counts and shares are approximate.", "A shell's centre is the mean energy of the middle 80% of its filled states, over all its element's atoms, and its marks are the means around their 10% and 90% points. Its count includes its share of the bonds, so a formally empty shell has one too.", "Energies are from the Fermi level, and states are counted down to −12 eV, or −17 for Sb 5s and Sb 5p. A shell may have gaps between its marks, so its centre is a mean and needn't be a level. Weight in a distant band can pull a mark far out, and the centre too.", "Densities of states are of both spins, and are converged to about 5%, except beside narrow peaks and in dips. Those at the Fermi level are averaged over about 0.1 eV, so beside a steep edge they take in its tail.", "The rest of the states lies in shells that aren't named, such as most elements' outer s, or in no orbital, as between the atoms. Most metals' empty p shells aren't projected on, so their neighbours' counts and shares take in part of that weight.", "The empty d shell of Sr is projected on for the shares, and not for the counts.", "The d shell of Sr is wide enough to take in part of the neighbours' states, so its weight at the Fermi level can be too high.", "These states are calculated without spin–orbit coupling, which would split Sb 5p."], "structure": {"cell": {"a": 9.291}, "sites": [["Sr", "2a", 0, 0, 0], ["Ni", "8c", 0.25, 0.25, 0.25], ["Sb", "24g", 0, 0.1613, 0.3394]], "relaxed_in": "r²SCAN", "starting_structure": "a calculated one from the Alexandria database"}, "values": {"filled_shells": {"Ni 3d": {"electrons_per_atom": 8.9, "centre_eV": -2.46, "lower_mark_eV": -3.7, "upper_mark_eV": -1.3}, "Sb 5s": {"electrons_per_atom": 1.8, "centre_eV": -9.6, "lower_mark_eV": -12.0, "upper_mark_eV": -4.4}, "Sb 5p": {"electrons_per_atom": 3.4, "centre_eV": -3.56, "lower_mark_eV": -7.5, "upper_mark_eV": -1.2}}, "states_at_the_fermi_level_per_eV_per_atom": 0.66, "mean_states_per_eV_per_atom_in_ranges_from_the_fermi_level": {"−1.5 to 0 eV": 0.35, "−0.3 to 0 eV": 0.65, "0 to 0.3 eV": 0.49, "0 to 1.5 eV": 0.53}, "shares_at_the_fermi_level_percent": {"Sb 5p": 49, "Ni 3d": 30, "Sb 5s": 13, "Sr 4d": 3, "the rest": 5}, "states_at_the_fermi_level_per_eV_per_atom_of_its_element": {"Sr 4d": 0.3, "Ni 3d": 0.84, "Sb 5s": 0.12, "Sb 5p": 0.46}}, "ground_state": {"method": "r²SCAN", "program": "our DFT code", "energy_above_hull_meV_per_atom": 51, "magnetic_order": "none"}, "notes_on_the_results": {"notes": ["Within 1.5 eV of the Fermi level the density of states, per eV and atom and averaged over about 0.1 eV, is highest (0.77) at +1.15 eV. Within 1.5 eV of the Fermi level it is lowest (0.006) at −0.85 eV."]}, "run_times": {"this_property": ["Our DFT code, r²SCAN single point with density of states, 2 runs (17 atoms, 6×6×6 k-mesh, 10×10×10 k-mesh for the density of states): 29 to 30 s each on 16 vCPUs (AMD EPYC).", "Of these, the runs added for the analysis of the shells (methods run: r²SCAN) used 7.7 vCPU-minutes.", "Of these, the runs added for the analysis of the Fermi level (methods run: r²SCAN) used 8.0 vCPU-minutes.", "A calculation may also rest on runs that weren't added for it."]}}